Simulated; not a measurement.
{"formula": "Ti2Rh3Pd3", "space_group": "Pmmm", "property": "plasma frequency and Fermi velocity", "method": {"name": "r²SCAN", "program": "The DFT code and BoltzTraP2 26.3.1", "known_error": "In our tests on 28 metals, its plasma frequencies missed the measured ones by 13% in the median and were mostly too high, most of all in the magnets Fe and FeSn, at 1.7 and 2.6 times the measured."}, "notes": ["BoltzTraP2 interpolated the bands from 304 irreducible k-points. The sums over the Fermi surface are at 300 K, without spin–orbit coupling. The plasma frequency is Drude's, unscreened. All electrons are taken to have one mean free path λ, which isn't calculated. Correlations that make electrons heavier are left out."], "structure": {"cell": {"a": 3.859, "b": 3.915, "c": 7.582}, "sites": [["Ti", "2q", 0, 0, 0.2438], ["Rh", "1b", 0.5, 0, 0], ["Rh", "1d", 0.5, 0, 0.5], ["Rh", "1e", 0, 0.5, 0], ["Pd", "1g", 0, 0.5, 0.5], ["Pd", "2t", 0.5, 0.5, 0.2488]], "relaxed_in": "r²SCAN", "starting_structure": "a calculated one from the Alexandria database"}, "values": {"plasma_frequency_eV": 4.5, "rms_fermi_velocity_1e5_m_per_s": 3.51, "resistivity_times_mean_free_path_1e-16_ohm_m2": 9.33, "lowest_plasma_frequency_eV": 3.85, "highest_plasma_frequency_eV": 4.89, "resistivity_times_mean_free_path_along_best_axis_1e-16_ohm_m2": 7.72, "resistivity_times_mean_free_path_along_worst_axis_1e-16_ohm_m2": 12.9}, "ground_state": {"method": "r²SCAN", "program": "dft", "energy_above_hull_meV_per_atom": 42, "magnetic_order": "none"}, "notes_on_the_results": {"notes": ["The plasma frequency is 4.89 eV along b, 4.68 along a and 3.85 along c, with a root mean square of 4.50. On their own k-mesh, these sums have 0.90 states per eV and atom at the Fermi level.", "The resistivity times λ is 7.72 × 10⁻¹⁶ Ω m² along b, 8.74 along a and 12.9 along c, with a harmonic mean of 9.33."]}, "run_times": {"this_property": ["r²SCAN single point with band energies (8 atoms, 392 k-points, bands at 125 k-points): 23 s on 4 vCPUs (AMD EPYC).", "r²SCAN single point with band energies, 2 runs (8 atoms, 392 k-points): 8 s (bands at 304 k-points) and 13 s (bands at 320 k-points) on 16 vCPUs (AMD EPYC).", "BoltzTraP2, band interpolation and Boltzmann transport, 2 runs (8 atoms, 7 bands): 4 s (125 irreducible k-points) and 5 s (304 irreducible k-points) on 4 vCPUs (AMD EPYC).", "Together these used 7.7 vCPU-minutes."]}}